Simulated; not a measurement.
{"formula": "MgAg6Zn", "space_group": "P4/mmm", "property": "plasma frequency and Fermi velocity", "method": {"name": "r²SCAN", "program": "The DFT code and BoltzTraP2 26.3.1", "known_error": "In our tests on 28 metals, its plasma frequencies missed the measured ones by 13% in the median and were mostly too high, most of all in the magnets Fe and FeSn, at 1.7 and 2.6 times the measured."}, "notes": ["BoltzTraP2 interpolated the bands from 936 irreducible k-points. The sums over the Fermi surface are at 300 K, without spin–orbit coupling. The plasma frequency is Drude's, unscreened. All electrons are taken to have one mean free path λ, which isn't calculated. Correlations that make electrons heavier are left out."], "values": {"plasma_frequency_eV": 7.97, "rms_fermi_velocity_1e5_m_per_s": 12.4, "resistivity_times_mean_free_path_1e-16_ohm_m2": 9.96, "lowest_plasma_frequency_eV": 7.94, "highest_plasma_frequency_eV": 8.04, "resistivity_times_mean_free_path_along_best_axis_1e-16_ohm_m2": 9.87, "resistivity_times_mean_free_path_along_worst_axis_1e-16_ohm_m2": 10.0}, "structure": {"cell": {"a": 5.778, "c": 4.064}, "sites": [["Mg", "1a", 0, 0, 0], ["Ag", "2f", 0, 0.5, 0], ["Ag", "4k", 0.2535, 0.2535, 0.5], ["Zn", "1c", 0.5, 0.5, 0]], "relaxed_in": "r²SCAN", "starting_structure": "a calculated one from the Alexandria database"}, "ground_state": {"method": "r²SCAN", "program": "dft", "energy_above_hull_meV_per_atom": 12, "magnetic_order": "none"}, "notes_on_the_results": {"notes": ["The plasma frequency is 7.94 eV in the ab plane and 8.04 along c, with a root mean square of 7.97. On their own k-mesh, these sums have 0.27 states per eV and atom at the Fermi level.", "The resistivity times λ is 10.0 × 10⁻¹⁶ Ω m² in the ab plane and 9.87 along c, with a harmonic mean of 9.96."]}, "run_times": {"this_property": ["r²SCAN single point with band energies, 2 runs (8 atoms, 320 k-points): 8 s (bands at 69 k-points) and 11 s (bands at 150 k-points) on 4 vCPUs (AMD EPYC).", "r²SCAN single point with band energies, 5 runs (8 atoms, 320 k-points): from 9 s (bands at 936 k-points) to 14 s (bands at 320 k-points) on 16 vCPUs (AMD EPYC), summing to 59 s.", "BoltzTraP2, band interpolation and Boltzmann transport, 4 runs (8 atoms, 5 bands): from 14 s (150 irreducible k-points) to 25 s (936 irreducible k-points) on 4 vCPUs (AMD EPYC), summing to 72 s.", "Together these used 22 vCPU-minutes."]}}